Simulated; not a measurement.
{"formula": "Nb2PtN", "space_group": "Cmcm", "property": "relaxed structure and formation energy", "method": {"name": "r²SCAN", "program": "dft", "known_error": "On compounds other than oxides and halides in our tests, it missed measured formation enthalpies by 0.06 eV per atom and volumes by 1.6% on average. Its competing phases and elements may have used any of our builds. Put on one zero, their energies agreed within 0.13 meV per atom in nine of ten, but about one magnetic run in fifty ended in another state."}, "notes": ["A learned potential took the relaxation's first steps, and DFT finished it. No distortion of lower symmetry was looked for, except any that an order of spins or orbitals brings, so the crystal may be unstable against one.", "The values with spin–orbit coupling rest on a further run, with no atom moved. All the others leave it out.", "The hull is built from a list of measured and predicted phases of these elements, in the same method. Most of those were relaxed by a learned potential and then loosely by DFT, which in a few left the potential's cell as it was.", "In our tests the cohesive energies of 22 transition metals missed by 0.4 eV per atom on average, and a compound carries its elements' errors in proportion.", "The states at the Fermi level are averaged over about 0.1 eV.", "A label such as Nb1 counts that element's sites, in the structure's order.", "The formation energy is relative to bcc Nb, fcc Pt and N₂ molecules.", "Our list of phases has no other structure of this formula, so none was compared."], "values": {"formation_energy_eV_per_atom": -0.975, "energy_above_hull_meV_per_atom": 49, "cohesive_energy_eV_per_atom": 6.81, "band_gap_eV": 0.0, "states_at_fermi_level_per_eV_per_atom": 0.43, "unenhanced_sommerfeld_coefficient_mJ_per_K2_per_mol_of_atoms": 1.01, "density_g_per_cm3": 12.03, "volume_Å3_per_atom": 13.63, "magnetic_order": "none", "formation_energy_with_spin_orbit_eV_per_atom": -0.974, "band_gap_with_spin_orbit_eV": 0.0, "states_at_fermi_level_with_spin_orbit_per_eV_per_atom": 0.45, "dimensions_of_bonding": 3, "is_polar": false, "nearest_neighbours_Å": {"Nb–N": 2.18, "Nb–Pt": 2.7}, "neighbours": {"Nb1": "2 N at 2.19 Å (83° apart), 6 Pt (4 at 2.80 and 2 at 2.97 Å) and 7 Nb (2 at 2.90, 4 at 3.13 and 1 at 3.31 Å)", "Nb2": "4 N (2 at 2.18 and 2 at 2.21 Å), 1 Pt at 2.70 Å and 11 Nb at 2.90 to 3.31 Å", "Pt": "7 Nb (1 at 2.70, 4 at 2.80 and 2 at 2.97 Å) and 4 Pt (2 at 2.71 and 2 at 2.90 Å)", "N": "6 Nb (2 at 2.18, 2 at 2.19 and 2 at 2.21 Å) [NNb₆ octahedron, angles 82 to 98°]"}, "lowest_mixture_of_other_formulas": [{"formula": "NbPt", "space_group": "P4/mmm", "share_of_atoms": 0.5, "formation_energy_eV_per_atom": -0.71, "structure_is_by_analogy": true}, {"formula": "NbN", "space_group": "P-62m", "share_of_atoms": 0.5, "formation_energy_eV_per_atom": -1.338, "structure_is_by_analogy": true}], "energy_above_that_mixture_meV_per_atom": 49}, "structure": {"cell": {"a": 2.898, "b": 17.224, "c": 4.368}, "sites": [["Nb", "4c", 0, 0.1041, 0.25], ["Nb", "4c", 0, 0.2963, 0.25], ["Pt", "4c", 0, 0.4533, 0.25], ["N", "4c", 0, 0.6997, 0.25]], "relaxed_in": "r²SCAN", "before_relaxation": {"source": "a calculated one from the Alexandria database", "space_group": "Cmcm", "cell": {"a": 3.073, "b": 16.694, "c": 4.403}, "sites": [["Nb", "4c", 0, 0.1027, 0.25], ["Nb", "4c", 0, 0.2889, 0.25], ["Pt", "4c", 0, 0.4543, 0.25], ["N", "4c", 0, 0.6964, 0.25]]}}, "notes_on_the_results": {"notes": ["Through its 2 N, Nb1 shares an edge with 1 Nb, and corners with 8 Nb (Nb–N–Nb 83 to 180°). Through its 4 N, Nb2 shares edges with 5 Nb, and corners with 10 Nb (Nb–N–Nb 82 to 180°). That count leaves out Pt.", "No lower state came from starting with parallel spins."]}, "run_times": {"relaxation_and_ground_state": ["The learned potential PET-MAD, first guess at the structure, which DFT may not use (8 atoms): 13 s on 4 vCPUs (AMD EPYC).", "r²SCAN single point, 5 runs (8 atoms): from 9 s (336 k-points, light settings) to 25 s (960 k-points) on 4 vCPUs (AMD EPYC), summing to 77 s.", "r²SCAN relaxation, 2 runs (8 atoms): 9 s (400 k-points, 6 steps) and 13 s (960 k-points, 5 steps) on 16 vCPUs (AMD EPYC).", "r²SCAN single point with band energies (8 atoms, 450 k-points, bands at 346 k-points): 10 s on 16 vCPUs (AMD EPYC).", "r²SCAN single point with density of states (8 atoms, 200 k-points, 1,600-point k-mesh for the density of states): 8 s on 16 vCPUs (AMD EPYC).", "r²SCAN+SOC single point with density of states (8 atoms, 200 k-points, 1,600-point k-mesh for the density of states): 25 s on 16 vCPUs (AMD EPYC).", "Together these used 23 vCPU-minutes."]}}